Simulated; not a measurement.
{"formula": "KIn(TeO3)2", "space_group": "Pnma", "property": "relaxed structure and ground state", "method": {"name": "revPBE", "program": "dft", "in_general": "The crystal is relaxed with density functional theory in a plane-wave PAW code, using revPBE, a GGA functional, with spin. DFT starts from a learned potential's guess (PET-MAD or PET-OMat) where that lies near the starting structure, and from the starting structure too where the guess goes far. A few collinear magnetic orders are tried wherever a moment survives, and the relaxation keeps the starting symmetry unless such an order lowers it. All this is at 0 K, for perfectly ordered crystals, without zero-point energy, spin–orbit coupling, a Hubbard U or long-range dispersion forces."}, "structure": {"cell": {"a": 13.934, "b": 5.946, "c": 8.973}, "sites": [["K", "4c", 0.1172, 0.25, -0.0097], ["In", "4c", 0.3956, 0.25, 0.8027], ["Te", "4c", 0.2013, 0.25, 0.5155], ["Te", "4c", 0.4358, 0.25, 0.2049], ["O", "4c", 0.3323, 0.25, 0.5762], ["O", "4c", 0.4822, 0.25, 0.0073], ["O", "8d", -0.0058, 0.5085, 0.7898], ["O", "8d", 0.2113, 0.0032, 0.3819]], "relaxed_in": "revPBE", "starting_structure": "a measured one from the Crystallography Open Database", "before_relaxation": {"space_group": "Pnma", "cell": {"a": 13.304, "b": 5.834, "c": 8.251}, "sites": [["K", "4c", 0.1306, 0.25, 0.005], ["In", "4c", 0.4074, 0.25, 0.7878], ["Te", "4c", 0.1974, 0.25, 0.5109], ["Te", "4c", 0.4248, 0.25, 0.214], ["O", "4c", 0.3361, 0.25, 0.5518], ["O", "4c", 0.4877, 0.25, 0.0118], ["O", "8d", 0.006, 0.5072, 0.8063], ["O", "8d", 0.2014, 0.0056, 0.3662]]}}, "values": {"volume_Å3_per_atom": 18.58, "density_g_per_cm3": 4.51, "formation_energy_eV_per_atom": -1.206, "band_gap_eV": 2.89, "least_direct_gap_eV": 2.89, "magnetic_order": "none"}, "measured": ["Measured at 298 K: a = 13.304 Å, b = 5.834 Å and c = 8.251 Å (Bae et al., Inorganic Chemistry, 2014; COD 4341255). The relaxed volume is 16.1% larger. In the measured cell, the relaxed fractional coordinates put every atom within 0.22 Å of its measured place."], "notes_on_the_results": {"notes": ["Relaxed KIn(TeO₃)₂: space group Pnma, 40 atoms in the primitive cell, 18.58 Å³ per atom, 4.51 g/cm³", "Neighbours: K has 8 O at 2.89 to 3.15 Å. In has 6 O (1 at 2.20, 3 at 2.22 and 2 at 2.23 Å) [InO₆ octahedron, angles 84 to 96°]. Te1 and Te2 have 3 O at 1.89 to 1.90 Å [TeO₃ trigonal pyramid]. O1 and O3 have 1 Te at 1.90 Å, 1 In at 2.22 Å (Te–O–In 130 to 134°) and 2 K at 2.89 to 3.15 Å. O2 has 1 Te at 1.89 Å and 1 In at 2.20 Å (Te–O–In 127°). O4 has 1 Te at 1.90 Å, 1 In at 2.23 Å (Te–O–In 132°) and 1 K at 2.99 Å.", "Formation energy: −1.206 eV per atom, from bcc K (space group Im-3m), tetragonal In (space group I4/mmm), trigonal Te (space group P3_121) and O₂ molecules.", "Magnetism: no moments survive from a start with parallel spins.", "Band gap (revPBE): 2.89 eV, direct, at Γ."]}, "run_times": {"this_calculation": ["The learned potential PET-MAD, first guess at the structure, which DFT may not use (40 atoms): 16 s on 4 vCPUs (AMD EPYC).", "revPBE single point (40 atoms, 18 k-points, spin-polarised): 46 s on 4 vCPUs (AMD EPYC).", "revPBE single point (40 atoms, 60 k-points): 10 s on 16 vCPUs (AMD EPYC).", "revPBE relaxation, 2 runs (40 atoms): 7 s (12 k-points, 2 steps) and 12 s (18 k-points, 8 steps) on 16 vCPUs (AMD EPYC).", "revPBE single point with band energies (40 atoms, 12 k-points, bands at 80 k-points): 31 s on 16 vCPUs (AMD EPYC).", "revPBE single point with band energies (40 atoms, 12 k-points, bands at 8 k-points): 33 s on 4 vCPUs (AMD EPYC).", "Together these used 22 vCPU-minutes."]}}